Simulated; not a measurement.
{"formula": "CoPd6Zn", "space_group": "P4/mmm", "property": "optical response and colour of a metal", "method": {"name": "r²SCAN", "program": "dft", "known_error": "In our tests on 21 metals, its reflectance near 633 nm missed the measured one by 4 percentage points in the median, but by 19 to 28 in copper, TiN and AuAl₂, and in an earlier test by 38 in VN."}, "notes": ["The spectrum is that of independent particles, without local fields or spin–orbit coupling. The free electrons' damping isn't calculated, but taken as 0.1 eV. The transitions between bands are smeared by 0.1 eV, and their lifetimes, which would smooth peaks and dips, are left out.", "A reflectance is a flat surface's at normal incidence, and the colour is that of its mirror reflection in daylight. They and ε are means over polarisations. The film is free-standing and has that mean ε, and the sunlight is AM1.5G. The sphere is far smaller than the wavelength, and a value for a range is a mean over photon energy.", "These are the figures of the magnetic order that is given, and can change much with that order. The plasma energy and colour can be far off if the moments are false.", "The lowest plasmon is taken as the first energy at which ε₁ rises through zero with an ε₂ under 2, or under 5 if that zero is sharp.", "The remaining notes are on the crystal's structure and ground state.", "r²SCAN puts the magnetic metals Cr, Fe and Co too low in energy beside many of their compounds, so one that has been made can seem unstable, most of all where that element is among its competing phases.", "r²SCAN can give a metal moments that are too large, or that the real one lacks, and can choose the wrong order."], "values": {"unscreened_plasma_energy_of_free_electrons_eV": 5.64, "least_unscreened_plasma_energy_over_polarisations_eV": 5.09, "polarisation_of_plasmon_and_onset": "across c", "lowest_plasmon_eV": null, "interband_onset_eV": null, "reflectance_percent": {"450 nm": 62, "550 nm": 65, "633 nm": 69, "650 nm": 69}, "permittivity_at_633_nm": {"ε1": -13, "ε2": 21}, "interband_ε2": {"0.5 eV": 59, "0.75 eV": 47, "1 eV": 43, "1.25 eV": 37, "1.5 eV": 34, "2 eV": 20, "3 eV": 11, "5 eV": 5.4}, "plasmonic_quality_−ε1/ε2_at_633_nm": 0.62, "colour_CIELAB": {"L*": 85, "a*": 2, "b*": 3, "C*": 3}, "sunlight_absorbed_by_an_opaque_piece_percent": 30, "daylight_through_a_10_nm_film_percent": 22, "width_of_hyperbolic_range_eV": 0.0, "absorption_of_a_small_sphere_in_water_um2_per_um3": {"400 to 700 nm": 15, "700 to 1350 nm": 3.5}, "mean_interband_ε2_from_800_to_2500_nm": 43}, "structure": {"cell": {"a": 3.835, "c": 7.811}, "sites": [["Co", "1a", 0, 0, 0], ["Pd", "1c", 0.5, 0.5, 0], ["Pd", "1d", 0.5, 0.5, 0.5], ["Pd", "4i", 0, 0.5, 0.2471], ["Zn", "1b", 0, 0, 0.5]], "relaxed_in": "r²SCAN", "starting_structure": "a calculated one from the Alexandria database"}, "ground_state": {"method": "r²SCAN", "program": "dft", "energy_above_hull_meV_per_atom": 35, "magnetic_order": "ferromagnetic"}, "notes_on_the_results": {"notes": ["The free electrons' plasma energy is 5.64 eV (5.9 across c and 5.1 along c). The plasmon is given for light polarised across c, where the crystal conducts best. That polarisation's ε₁ first rises through zero at 7.51 eV, but with an ε₂ of 2.6 that is too damped to count as a plasmon. With such a loss a zero counts only if its width is under a fifth of its energy, and this one's width is more than that energy. That polarisation has no plasmon up to 24 eV.", "For light polarised across c, the ε₂ of the transitions between bands is already over 1 at 0.3 eV, the lowest energy that is looked at, so no onset is given.", "The absorption of a small sphere of it in water has no strong, clear peak between 0.5 and 5 eV, but rises to 94 μm² per μm³ by 5 eV. The sphere's plasmon needs ε₁ near −3.5 and a small ε₂.", "From 7.59 eV to 7.70 eV, ε₁ is negative for one polarisation and positive for another. But to count as hyperbolic it has to be larger in size than ε₂ in both, and no such range is 0.05 eV wide. Within that stretch it comes nearest at 7.64 eV, where ε is −0.01 + 2.6i across c and 0.08 + 2.5i along c."]}, "run_times": {"this_property": ["r²SCAN single point with independent-particle optics (8 atoms, 810 k-points, 405-point k-mesh for the optics, 143 bands, k·p interpolation between the k-points, spin-polarised): 3.5 min on 4 vCPUs (AMD EPYC)."]}}